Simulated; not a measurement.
{"series": "IrCp(CO)2* (Cp is cyclopentadienyl, C5H5), on the clean faces of conductors", "what_changes": "the face", "about": "These values are gathered from the members' own records, and the series may have further members that aren't given here. A pair of members is compared in the methods that have both. The methods disagree on it if two put it in opposite orders, each by more than any stated margin, and it's otherwise too close to tell if one is within that margin. Signs are counted likewise. A percentage is null where the mean size is within the margin. Agreement between methods doesn't show that they're right.", "quantities": [{"quantity": "the energy of IrCp(CO)2(g) → IrCp(CO)2*, in eV", "methods_and_checks": ["Plane-wave PAW DFT. rev-vdW-DF2 made the structures and vibrations, from starts that learned potentials proposed, and r²SCAN+rVV10, optB88-vdW and RPBE are single points on those structures. optB88-vdW is close kin to rev-vdW-DF2, so their agreement shows little, and RPBE has no dispersion, so it binds large fragments too weakly. A star marks what is adsorbed. Each fragment is alone in its cell on a clean face, where a film that grows is crowded and rough. Energies are electronic, with no zero-point energy unless they say so. Against 9 binding energies of H, O and small molecules on Ru, Rh and Ir, derived from measurements, the mean absolute error was 0.33 eV (29% of the mean size) in rev-vdW-DF2, 0.49 (43%) in r²SCAN+rVV10, 0.33 (29%) in optB88-vdW and 0.29 (25%) in RPBE. In rev-vdW-DF2, all of them were too strong. RPBE's error is mostly that of NH₃ and two alkanes, which it binds too weakly or not at all. In rev-vdW-DF2, 7 differences between them of over 0.2 eV (0.61 on average) were 25% off, and 100% had the right sign. So rev-vdW-DF2 missed our pass mark (0.2 eV and 25%, with differences under 50% off and 85% right in sign). Trends between faces are barely tested. No measured case had a halogen, a precursor or a large ligand, or was on Mo or a compound. In all 26 whole reactions that were checked against tabulated enthalpies (of metal halides, carbonyls and RuO₄), all four methods put the way from the gaseous precursor to the film too far uphill, by a mean 1.6 to 1.9 eV a molecule (47% to 57% of the mean size). Their spread doesn't show this error, and how it's shared among the steps is unknown."], "members": [{"member": "Ir(100)", "note": "It has a ring that lies on the slab, and holds its Ir by only one carbon, so it's well on the way to splitting.", "rev-vdW-DF2": -4.7, "r²SCAN+rVV10": -5.28, "optB88-vdW": -4.53, "RPBE": -2.49}, {"member": "Ir(111)", "note": "It has a ring that lies on the slab, and holds its Ir by only one carbon, so it's well on the way to splitting.", "rev-vdW-DF2": -3.55, "r²SCAN+rVV10": -4.08, "optB88-vdW": -3.45, "RPBE": -1.36}, {"member": "Ir(211)", "note": "It has a ring that lies on the slab, and holds its Ir by only one carbon, so it's well on the way to splitting. It has a pose 0.35 eV lower in rev-vdW-DF2 that counts as broken, though its Ir–C distance is only 2.79 Å, so its energy depends on where a bond is taken to end. In DFT 3 of its 5 starts didn't stay whole, and the lowest of those became Ir(CO)2* + (Cp)*, so this minimum may be a high and short-lived one, whose energy is no guide to how strongly the face binds it.", "rev-vdW-DF2": -4.9, "r²SCAN+rVV10": -5.51, "optB88-vdW": -4.72, "RPBE": -2.63}, {"member": "IrAl(110)", "rev-vdW-DF2": -2.86, "r²SCAN+rVV10": -3.29, "optB88-vdW": -2.76, "RPBE": -1.23}, {"member": "IrSi(011)", "note": "It has a ring that lies on the slab, and holds its Ir by only one carbon, so it's well on the way to splitting.", "rev-vdW-DF2": -2.42, "r²SCAN+rVV10": -3.06, "optB88-vdW": -2.03, "RPBE": -0.28}], "agreement": {"margin": 0.05, "all methods but RPBE": {"on_each_member's_sign": {"agree": 5, "disagree": 0}, "on_each_pair's_order": {"agree": 10, "disagree": 0}}, "all methods": {"on_each_member's_sign": {"agree": 5, "disagree": 0}, "on_each_pair's_order": {"agree": 10, "disagree": 0}}, "r²SCAN+rVV10 against rev-vdW-DF2": {"on_each_member's_sign": {"agree": 5, "disagree": 0}, "on_each_pair's_order": {"agree": 10, "disagree": 0}, "mean_difference": -0.558, "mean_absolute_difference_as_percent_of_the_mean_size": 15.1, "mean_absolute_difference_in_changes_between_members_as_percent_of_their_mean_size": 7.4}, "optB88-vdW against rev-vdW-DF2": {"on_each_member's_sign": {"agree": 5, "disagree": 0}, "on_each_pair's_order": {"agree": 10, "disagree": 0}, "mean_difference": 0.188, "mean_absolute_difference_as_percent_of_the_mean_size": 5.1, "mean_absolute_difference_in_changes_between_members_as_percent_of_their_mean_size": 9.7}, "RPBE against rev-vdW-DF2": {"on_each_member's_sign": {"agree": 5, "disagree": 0}, "on_each_pair's_order": {"agree": 10, "disagree": 0}, "mean_difference": 2.09, "mean_absolute_difference_as_percent_of_the_mean_size": 56.6, "mean_absolute_difference_in_changes_between_members_as_percent_of_their_mean_size": 19.9}}}]}